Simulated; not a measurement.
{"formula": "AuBi", "space_group": "P6_3/mmc", "property": "optical response and colour of a metal", "method": {"name": "r²SCAN+rVV10", "program": "dft", "known_error": "In our tests on 21 metals, its reflectance near 633 nm missed the measured one by 4 percentage points in the median, but by 19 to 28 in copper, TiN and AuAl₂, and in an earlier test by 38 in VN."}, "notes": ["The spectrum is that of independent particles, without local fields or spin–orbit coupling. The free electrons' damping isn't calculated, but taken as 0.1 eV. The transitions between bands are smeared by 0.1 eV, and their lifetimes, which would smooth peaks and dips, are left out.", "A reflectance is a flat surface's at normal incidence, and the colour is that of its mirror reflection in daylight. They and ε are means over polarisations. The film is free-standing and has that mean ε, and the sunlight is AM1.5G. The sphere is far smaller than the wavelength, and a value for a range is a mean over photon energy. The dip is the lowest clear local minimum from 390 to 750 nm, and its place is only rough.", "r²SCAN+rVV10 puts the filled d bands of Au too high, so any transitions from them begin too low, in a true metal by some tenths of an eV.", "The lowest plasmon is taken as the first energy at which ε₁ rises through zero with an ε₂ under 2, or under 5 if that zero is sharp. The strongest peak of energy loss can lie far higher. Over 8 eV ε₁ often grazes zero, so the plasmon can be many eV wide, and another zero could have counted. Its energy hasn't been tested against measurement."], "structure": {"cell": {"a": 4.577, "c": 5.557}, "sites": [["Au", "2a", 0, 0, 0], ["Bi", "2c", "1/3", "2/3", 0.25]], "relaxed_in": "r²SCAN+rVV10", "starting_structure": "a calculated one from the Alexandria database"}, "values": {"unscreened_plasma_energy_of_free_electrons_eV": 8.41, "least_unscreened_plasma_energy_over_polarisations_eV": 8.27, "polarisation_of_plasmon_and_onset": "none, as they are those of the mean ε", "lowest_plasmon_eV": 11.0, "interband_onset_eV": null, "reflectance_percent": {"450 nm": 54, "550 nm": 54, "633 nm": 66, "650 nm": 68}, "permittivity_at_633_nm": {"ε1": -9.3, "ε2": 10}, "dip_in_reflectance": {"wavelength_nm": 480, "reflectance_percent": 49}, "interband_ε2": {"0.5 eV": 28, "0.75 eV": 17, "1 eV": 14, "1.25 eV": 15, "1.5 eV": 9.5, "2 eV": 9.4, "3 eV": 19, "5 eV": 5.7}, "plasmonic_quality_−ε1/ε2_at_633_nm": 0.91, "colour_CIELAB": {"L*": 79, "a*": 8, "b*": 2, "C*": 8}, "sunlight_absorbed_by_an_opaque_piece_percent": 26, "daylight_through_a_10_nm_film_percent": 34, "width_of_hyperbolic_range_eV": 0.0, "absorption_of_a_small_sphere_in_water_um2_per_um3": {"400 to 700 nm": 17, "700 to 1350 nm": 3.1}, "mean_interband_ε2_from_800_to_2500_nm": 15}, "ground_state": {"method": "r²SCAN+rVV10", "program": "dft", "energy_above_hull_meV_per_atom": 0, "magnetic_order": "none"}, "notes_on_the_results": {"notes": ["The free electrons' plasma energy is 8.41 eV (8.5 across c and 8.3 along c). With the transitions between bands, the lowest plasmon lies at 11.00 eV, where the mean ε₁ rises through zero and ε₂, with the free electrons' part, is 1.3.", "Up to 8 eV, the mean ε₂ of the transitions between bands has a local peak of 19 at 2.9 eV. It is already over 1 at 0.3 eV, the lowest energy that is looked at, so no onset is given. A clear window, in which it stays under 1 just above the plasmon, is looked for only where the plasmon lies under 5 eV.", "At 633 nm, by axis, ε is −12 + 9.9i across c and −4.4 + 11i along c. Depending on the polarisation, it reflects 72% across c and 54% along c, a contrast of 18 points.", "Between 0.5 and 5 eV, a small sphere of it in water absorbs with its most prominent peak at 2.34 eV, where its cross-section for each volume is 21 μm² per μm³ and ε is −3.9 + 10i for the polarisation that absorbs most. By 5 eV that cross-section has risen further, to 98. The sphere's plasmon needs ε₁ near −3.5 and a small ε₂.", "From 2.54 eV to 2.80 eV, ε₁ is negative for one polarisation and positive for another, and that is the widest of several such stretches. But to count as hyperbolic it has to be larger in size than ε₂ in both, and no such range is 0.05 eV wide. Within that stretch it comes nearest at 2.68 eV, where ε is 2.1 + 16i across c and −5.7 + 15i along c."]}, "run_times": {"this_property": ["r²SCAN+rVV10 single point with independent-particle optics (4 atoms, 800 k-points, 29 empty bands): 12 min on 4 vCPUs (AMD EPYC)."]}}